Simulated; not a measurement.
{"formula": "K2AgClF6", "space_group": "P-1", "property": "electric field gradients and quadrupole couplings", "method": {"name": "r²SCAN", "program": "dft", "known_error": "In our tests on 74 crystals, 83 quadrupole couplings of various elements lay typically 10% from the measured ones, and within 25% four times in five, though small ones can be far off."}, "notes": ["The gradients are for atoms at rest. Vzz is the tensor's principal value of largest size. A coupling is the size of eQVzz/h, for the isotope's tabulated quadrupole moment Q (Stone, IAEA, INDC(NDS)-0833, 2021). A site's number counts its element's sites in the structure's order.", "The remaining notes are on the crystal's structure and ground state.", "r²SCAN puts Cu's and Ag's filled d levels too high, so such a compound's gap is typically 1 to 2 eV too narrow, and can close."], "caution": "Some of these results are doubtful; see the notes after them.", "values": {"sites": {"K": {"Vzz_1e21_V_per_m2": -1.29, "asymmetry": 0.88, "isotope": "39K", "quadrupole_coupling_size_MHz": 1.88, "highest_NQR_line_MHz": 1.05}, "Ag": {"Vzz_1e21_V_per_m2": -22.7, "asymmetry": 0.01}, "Cl": {"Vzz_1e21_V_per_m2": 73.5, "asymmetry": 0.02, "Vzz_axis": "towards a neighbouring F", "isotope": "35Cl", "quadrupole_coupling_size_MHz": 145, "highest_NQR_line_MHz": 72.6}, "F1": {"Vzz_1e21_V_per_m2": 22.1, "asymmetry": 0.03}, "F2": {"Vzz_1e21_V_per_m2": 21.1, "asymmetry": 0.09}, "F3": {"Vzz_1e21_V_per_m2": 21.4, "asymmetry": 0.08}}}, "structure": {"cell": {"a": 5.761, "b": 6.583, "c": 6.37, "alpha": 102.77, "beta": 107.9, "gamma": 113.26}, "sites": [["K", "2i", 0.4483, 0.2452, 0.6924], ["Ag", "1a", 0, 0, 0], ["Cl", "1g", 0, 0.5, 0.5], ["F", "2i", 0.0347, 0.8046, 0.6086], ["F", "2i", 0.2486, 0.3051, 0.0112], ["F", "2i", 0.3129, 0.0121, 0.2367]], "relaxed_in": "r²SCAN", "starting_structure": "a calculated one from the Alexandria database"}, "ground_state": {"method": "r²SCAN", "program": "dft", "energy_above_hull_meV_per_atom": 24, "magnetic_order": "none"}, "notes_on_the_results": {"notes": ["By Löwdin's projections, Cl's p orbital along the axis of Vzz holds 0.78 electrons, and the two across it 1.98 each on average. These counts move charge from anions to cations, so they compare only between sites with like neighbours, and to about 0.03 electron. In our tests such counts followed large changes of a gradient, but not always those of about 10%.", "Where the asymmetry is near 1, Vzz's sign and axis say little."]}, "run_times": {"this_property": ["r²SCAN single point with electric field gradients (10 atoms, 240 k-points): 12 s on 16 vCPUs (Intel Xeon).", "r²SCAN single point (10 atoms, 240 k-points): 14 s on 16 vCPUs (Intel Xeon).", "Together these used 6.9 vCPU-minutes."]}}